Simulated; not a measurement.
{"formula": "Ca5Mg4Ga", "space_group": "P4/mmm", "property": "electric field gradients and quadrupole couplings", "method": {"name": "r²SCAN", "program": "dft", "known_error": "In our tests on 74 crystals, 83 quadrupole couplings of various elements lay typically 10% from the measured ones, and within 25% four times in five, though small ones can be far off."}, "notes": ["The gradients are for atoms at rest. Vzz is the tensor's principal value of largest size. A coupling is the size of eQVzz/h, for the isotope's tabulated quadrupole moment Q (Stone, IAEA, INDC(NDS)-0833, 2021). A site's number counts its element's sites in the structure's order."], "caution": "Some of these results are doubtful; see the notes after them.", "structure": {"cell": {"a": 3.86, "c": 19.939}, "sites": [["Ca", "1a", 0, 0, 0], ["Ca", "2g", 0, 0, 0.207], ["Ca", "2g", 0, 0, 0.4142], ["Mg", "2h", 0.5, 0.5, 0.1036], ["Mg", "2h", 0.5, 0.5, 0.3098], ["Ga", "1d", 0.5, 0.5, 0.5]], "relaxed_in": "r²SCAN", "starting_structure": "a calculated one from the Alexandria database"}, "values": {"sites": {"Ca1": {"Vzz_1e21_V_per_m2": -0.21, "asymmetry": 0.0, "isotope": "43Ca", "quadrupole_coupling_size_MHz": 0.212, "highest_NQR_line_MHz": 0.045}, "Ca2": {"Vzz_1e21_V_per_m2": -0.31, "asymmetry": 0.0, "isotope": "43Ca", "quadrupole_coupling_size_MHz": 0.31, "highest_NQR_line_MHz": 0.066}, "Ca3": {"Vzz_1e21_V_per_m2": 0.38, "asymmetry": 0.0, "isotope": "43Ca", "quadrupole_coupling_size_MHz": 0.375, "highest_NQR_line_MHz": 0.08}, "Mg1": {"Vzz_1e21_V_per_m2": -0.03}, "Mg2": {"Vzz_1e21_V_per_m2": 0.19, "asymmetry": 0.0, "isotope": "25Mg", "quadrupole_coupling_size_MHz": 0.909, "highest_NQR_line_MHz": 0.273}, "Ga": {"Vzz_1e21_V_per_m2": -1.6, "asymmetry": 0.0, "Vzz_axis": "along c", "isotope": "69Ga", "quadrupole_coupling_size_MHz": 6.61, "highest_NQR_line_MHz": 3.31}}}, "ground_state": {"method": "r²SCAN", "program": "dft", "energy_above_hull_meV_per_atom": 48, "magnetic_order": "none"}, "notes_on_the_results": {"notes": ["By Löwdin's projections, Ga's p orbital along the axis of Vzz holds 1.03 electrons, and the two across it 0.81 each on average. These counts move charge from anions to cations, so they compare only between sites with like neighbours, and to about 0.03 electron. In our tests such counts followed large changes of a gradient, but not always those of about 10%.", "At Ca1, Ca2, Ca3, Mg1 and Mg2, a coarser mesh of k-points may change the gradient by up to a quarter, or by 0.04 × 10²¹ V/m² where it is small.", "At Mg1 the asymmetry comes out as 0.00, and 25Mg's coupling and highest NQR line as 0.149 and 0.045 MHz. Only Vzz is given as a value, and it shows only that the gradient is near zero, since in a metal so small a one may be mostly the k-mesh's noise."]}, "run_times": {"this_property": ["r²SCAN single point with electric field gradients, 2 runs (10 atoms): 10 s (676 k-points) and 21 s (1,350 k-points) on 16 vCPUs (AMD EPYC).", "r²SCAN single point (10 atoms, 324 k-points): 16 s on 4 vCPUs (AMD EPYC).", "Together these used 9.3 vCPU-minutes."]}}